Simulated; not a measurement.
{"property": "formation energy and charge levels of a defect in a 2D semiconductor or insulator", "host": "monolayer MoSi₂N₄ (MoSi₂N₄ type (α₁))", "formula": "MoSi2N4", "defect": "Te on an inner site of N", "symbol": "Te_N(inner)", "series": ["Atoms on an inner site of N, in monolayer MoSi₂N₄, with what is put in changing", "Monolayers with Te on the site of an anion, with the host changing"], "method": "Plane-wave PAW DFT in our DFT code, on a free-standing monolayer that repeats only in its plane, with no symmetry and no vibrations. r²SCAN+rVV10 made 71 rough relaxations in a cell of 112 sites at one k-point, from different sites, remade bonds, random moves and net spins, and from the lowest neutral shapes among 120 relaxations in a learned potential. The search had no starts from the learned potential PET-MAD. In 3,051 other cases its starts gave a neutral form over 0.1 eV (4% of a typical gap) below the other first starts' in 1.0%, and such a form of another defect in 2.4%. That test covered only neutral states. r²SCAN+rVV10 relaxed the lowest few at each charge in the main cell of 252 sites at Γ, and HSE06, which has no dispersion here, relaxed the lowest few of those, and each charge's shape at the next. r²SCAN+rVV10 also tried HSE06's lowest. rev-vdW-DF2 relaxed only r²SCAN+rVV10's lowest, or failing that HSE06's. Each of these three functionals has its own lattice, which is held. Forces were brought under 0.025 eV/Å. The charges from −2 to +2 were tried. The screened hybrid is a single point on HSE06's structure. It is r²SCAN with a share of exact exchange that follows the sheet's calculated screening, from 10% at short range to 100% at long range. Spin–orbit coupling is only in the values that name it, which are single points with any moment along the normal. Each listed charge's lowest state in the main cell was tested by our DFT code's search for lower electronic states. A charged cell is corrected to a lone defect by our own form of the dielectric-slab correction (after Komsa and others, Phys. Rev. X 4, 031044), with r²SCAN+rVV10's static polarisabilities and the far atoms' potentials.", "lab_check_and_known_error": "This kind missed its lab check for levels, sites and ionisation energies, and passed it for the type of doping. The levels were measured by tunnelling in Mo and W dichalcogenides on substrates, while these sheets are free, and are themselves uncertain by 0.1 to 0.35 eV. With spin–orbit shifts added, HSE06's one-electron levels missed 21 measured depths by 0.30 eV on average (14% of the gap, against a mark of 10%), mostly by being shallower, and ordered 87% of clearly different pairs rightly. Its charge transition levels missed 12 by 0.29 eV (15%), the screened hybrid's by 0.27 (14%), and both ordered only 55% rightly. HSE06 had the measured type of doping in 24 of 26 cases, and the site, shape or spin in 10 of 14, some of them measured on thicker crystals, and two hosts' ionisation energies missed by 3% on average. Before doubtful measurements were set aside those were 25 of 29, 10 of 15 and, for three hosts, 6%. No formation energy was checked against a measurement. In r²SCAN+rVV10, and mostly in Mo and W dichalcogenides, a cell about twice as large moved formation energies and levels by 0.02 eV on average (under 1% of the mean energy or gap), though a shallow carrier's can move by 0.2. In that functional VASP repeated 49 formation energies to 0.02 eV on average (0.7% of their mean size), and 99 levels to under 0.01 eV (0.3% of the gap). In 59 cases from across this kind, a search with three times the starts found an HSE06 state that was over 0.1 eV lower (4% of a typical gap) at 10 of 195 charges, by up to 0.85 eV, though at none in a Mo or W dichalcogenide.", "definitions": "A defect counts as named while its guests stay near their sites and no other atom leaves its own by most of a bond. Other defects of the same atoms, such as swaps, weren't searched in full. Charge transition levels are thermodynamic, between the lowest shapes and spins found at each charge, and include the weakly screened energy of charging a sheet in vacuum. Of the band gaps, only the screened hybrid's and G₀W₀'s have that energy too, so a level just beyond another method's edge (a negative depth) can be inside a free sheet's gap. The screened hybrid's depths can be a few tenths of an eV too large, as its gap is mostly wider than G₀W₀'s and lacks spin–orbit coupling. A substrate or a dielectric would narrow the gap, and make donors and acceptors shallower. A carrier spreads over the cell if its mean weight on the outer half of the atoms is over 60% of that on all. A charge that is only such a carrier isn't counted, and a method that doesn't hold a charge has no value for its levels. A defect that is positive at mid-gap acts as a donor, and one that is negative as an acceptor, while a neutral one may still be a deep trap. There two charges are given where a level lies within 0.1 eV, and a neutral defect's spread carrier counts as given up. The screening length is 2π times the in-plane polarisability. One-electron levels are Kohn–Sham eigenvalues above that method's valence band, aligned by the far atoms with no charge correction. They're among the ten bands on either side of the last filled one, less those that spread over the cell. Without spin or spin–orbit coupling each holds two electrons. HSE06's solid reservoirs have r²SCAN+rVV10's cells, which are scaled to its own minimum unless they hold layers, chains or molecules. In a limit that is rich in one of the host's elements, the monolayer sets the other's, and no further compound is considered. A method in which the monolayer is unstable against its elements has no such limits. Heights count from the bent sheet, and nearest atoms are in Å from the defect's middle, with z along the normal. Moments are Hirshfeld's. A small v is a vacancy.", "notes": ["At the charge +2, r²SCAN+rVV10 didn't hold a further hole at the defect.", "At the charge -2, r²SCAN+rVV10 didn't hold a further electron at the defect."], "host_values": {"lattice_constants_Å": {"HSE06": [2.883], "r²SCAN+rVV10": [2.89], "rev-vdW-DF2": [2.903]}, "bonds_in_HSE06_Å": {"Si–N": [1.73, 1.74], "Mo–N": [2.07]}, "band_gap_eV": {"HSE06": 2.28, "screened hybrid": 2.85, "r²SCAN+rVV10": 1.9, "rev-vdW-DF2": 1.77, "r²SCAN+rVV10 with spin–orbit coupling": 1.9, "G₀W₀ from r²SCAN, on HSE06's structure": 2.65}, "valence_band_from_the_vacuum_eV": {"HSE06": -5.79, "screened hybrid": -6.03, "r²SCAN+rVV10": -5.47, "rev-vdW-DF2": -5.58, "r²SCAN+rVV10 with spin–orbit coupling": -5.47}, "static_screening_length_in_r²SCAN+rVV10_Å": 49.4, "formation_energy_eV_per_formula_unit": {"HSE06": -7.01, "r²SCAN+rVV10": -7.9, "rev-vdW-DF2": -7.17}}, "formation_energy_when_neutral_eV": {"from solid Te (P3_121) and N₂ gas": {"HSE06": 8.08, "r²SCAN+rVV10": 8.35, "rev-vdW-DF2": 7.77}}, "charge_with_the_Fermi_level_at_mid_gap": {"HSE06": "0 or -1", "screened hybrid": "0", "r²SCAN+rVV10": "0 or -1", "rev-vdW-DF2": "-1"}, "charges_stable_within_the_gap": {"HSE06": [1, 0, -1], "screened hybrid": [1, 0, -1]}, "charge_transition_levels": [{"transition": "(+1/0)", "from_the_vacuum_eV": {"HSE06": -5.6, "screened hybrid": -5.65, "r²SCAN+rVV10": -5.65, "rev-vdW-DF2": -5.82, "r²SCAN+rVV10 with spin–orbit coupling": -5.66}, "above_the_valence_band_eV": {"HSE06": 0.2, "screened hybrid": 0.38, "r²SCAN+rVV10": -0.18, "rev-vdW-DF2": -0.24, "r²SCAN+rVV10 with spin–orbit coupling": -0.18}, "below_the_conduction_band_eV": {"HSE06": 2.09, "screened hybrid": 2.47, "r²SCAN+rVV10": 2.08, "rev-vdW-DF2": 2.01, "r²SCAN+rVV10 with spin–orbit coupling": 2.08}}, {"transition": "(0/-1)", "from_the_vacuum_eV": {"HSE06": -4.61, "screened hybrid": -4.48, "r²SCAN+rVV10": -4.53, "rev-vdW-DF2": -5.05, "r²SCAN+rVV10 with spin–orbit coupling": -4.53}, "above_the_valence_band_eV": {"HSE06": 1.18, "screened hybrid": 1.54, "r²SCAN+rVV10": 0.94, "rev-vdW-DF2": 0.53, "r²SCAN+rVV10 with spin–orbit coupling": 0.94}, "below_the_conduction_band_eV": {"HSE06": 1.1, "screened hybrid": 1.31, "r²SCAN+rVV10": 0.96, "rev-vdW-DF2": 1.23, "r²SCAN+rVV10 with spin–orbit coupling": 0.96}}], "agreement_of_the_methods": "HSE06, r²SCAN+rVV10 and rev-vdW-DF2 agree on the sign of the formation energy from the elements, and span 0.58 eV, or 7% of the largest. HSE06, screened hybrid, r²SCAN+rVV10 and rev-vdW-DF2 disagree on its charge at mid-gap, though a level lies close to there. From the vacuum, the 4 functionals' (+1/0) levels span 0.22 eV, or 10% of HSE06's gap. From the vacuum, the 4 functionals' (0/-1) levels span 0.57 eV, or 25% of HSE06's gap.", "states": [{"charge": 1, "method": "HSE06", "net_spin_μB": 0, "structure": "One Si lies 0.86 Å outwards from a site of Si, with 3 N at 1.75 Å and 1 Te at 2.30 Å. One Te lies 0.30 Å outwards from a site of N, with 1 Si at 2.30 Å and 3 Mo at 2.42 Å. From it, that site's other neighbours are 1 N at 2.81 Å. Those two sites are 1.74 Å apart, one above the other.", "Bader_charges_e": ["Si +3.03", "Te -0.32"], "one_electron_levels_in_the_gap_eV": {"HSE06": ["1.93: empty, 59% on Si, 35% on N, 6% on Mo"], "r²SCAN+rVV10 with spin–orbit coupling": ["1.38 (×2): empty"]}, "charge_correction_eV": 1.18, "nearest_atoms": ["Si 0.00 0.00 3.84", "Te 0.00 0.00 1.54", "N 1.52 -0.87 3.76", "N 0.00 1.75 3.76", "N -1.51 -0.87 3.76", "Mo 0.00 -1.79 -0.10", "Mo -1.55 0.89 -0.10", "Mo 1.55 0.89 -0.10", "N 0.00 0.00 -1.27", "N -1.44 2.51 1.26", "N 1.45 -2.50 1.26", "N 2.90 -0.01 1.26", "N 1.44 2.51 1.26", "N -2.89 -0.01 1.26", "N -1.45 -2.50 1.26", "Si -1.45 2.52 3.02", "Si 1.45 2.52 3.02", "Si 1.45 -2.52 3.02", "Si 2.91 0.00 3.02", "Si -2.91 0.00 3.02", "Si -1.45 -2.52 3.02"], "next_states_found": [{"higher_by_eV": {"HSE06": 0.29}, "net_spin_μB": 0, "structure": "One Si lies 1.70 Å outwards from a site of Si, with 3 N at 1.99 Å and 1 Te at 2.90 Å. One Te lies 0.54 Å outwards from a site of N, with 3 N at 2.35 Å, 3 Mo at 2.51 Å and 1 Si at 2.90 Å. From it, that site's other neighbours are 1 N at 2.98 Å. Those two sites are 1.74 Å apart, one above the other."}]}, {"charge": 0, "method": "HSE06", "net_spin_μB": 1, "structure": "One Si lies 1.26 Å outwards from a site of Si, with 3 N at 1.85 Å and 1 Te at 2.59 Å. One Te lies 0.41 Å outwards from a site of N, with 3 Mo at 2.47 Å and 1 Si at 2.59 Å. From it, that site's other neighbours are 1 N at 2.91 Å. Those two sites are 1.74 Å apart, one above the other.", "largest_moments_μB": ["Si 0.66", "N 0.07", "N 0.07", "N 0.07"], "Bader_charges_e": ["Si +2.33", "Te -0.08"], "one_electron_levels_in_the_gap_eV": {"HSE06": ["2.10: down, empty, 64% on Si, 30% on N, 5% on Mo"], "r²SCAN+rVV10 with spin–orbit coupling": ["1.74: empty"]}, "nearest_atoms": ["Si 0.00 0.00 4.25", "Te 0.00 0.00 1.66", "N 1.54 -0.89 3.74", "N -1.54 -0.89 3.74", "N 0.00 1.77 3.74", "Mo 0.00 -1.76 -0.07", "Mo -1.52 0.88 -0.07", "Mo 1.52 0.88 -0.07", "N 0.00 0.00 -1.25", "Si -1.44 2.51 3.02", "Si 1.46 -2.50 3.02", "Si 2.89 -0.01 3.02", "Si 1.44 2.51 3.02", "Si -2.89 -0.01 3.02", "Si -1.46 -2.50 3.02", "N -1.45 2.51 1.26", "N 1.46 -2.51 1.26", "N 2.90 -0.01 1.26", "N 1.45 2.51 1.26", "N -2.90 -0.01 1.26", "N -1.46 -2.51 1.26"], "next_states_found": [{"higher_by_eV": {"HSE06": 0.23}, "net_spin_μB": 1, "structure": "One Si lies 1.68 Å outwards from a site of Si, with 3 N at 2.00 Å and 1 Te at 2.92 Å. One Te lies 0.50 Å outwards from a site of N, with 3 Mo at 2.50 Å and 1 Si at 2.92 Å. From it, that site's other neighbours are 1 N at 2.97 Å. Those two sites are 1.74 Å apart, one above the other."}]}, {"charge": -1, "method": "HSE06", "net_spin_μB": 0, "structure": "One Si lies 1.67 Å outwards from a site of Si, with 3 N at 2.02 Å and 1 Te at 2.92 Å. One Te lies 0.49 Å outwards from a site of N, with 3 Mo at 2.50 Å and 1 Si at 2.92 Å. From it, that site's other neighbours are 1 N at 2.98 Å. Those two sites are 1.74 Å apart, one above the other.", "Bader_charges_e": ["Si +1.57", "Te +0.09"], "one_electron_levels_in_the_gap_eV": {"HSE06": ["0.29: filled, 42% on N, 32% on Mo, 17% on Te, 8% on Si"], "r²SCAN+rVV10 with spin–orbit coupling": ["0.31 (×2): filled"]}, "charge_correction_eV": 1.17, "nearest_atoms": ["Si 0.00 0.00 4.66", "Te 0.00 0.00 1.74", "N 1.55 -0.89 3.73", "N 0.00 1.79 3.73", "N -1.55 -0.89 3.73", "Mo 0.00 -1.74 -0.05", "Mo -1.51 0.87 -0.05", "Mo 1.51 0.87 -0.05", "N 0.00 0.00 -1.23", "Si -1.42 2.50 3.04", "Si 1.46 -2.48 3.04", "Si 2.87 -0.02 3.04", "Si 1.42 2.50 3.04", "Si -2.87 -0.02 3.04", "Si -1.46 -2.48 3.04", "N -1.45 2.52 1.26", "N 1.46 -2.51 1.26", "N 2.90 0.00 1.26", "N 1.45 2.52 1.26", "N -2.90 -0.01 1.26", "N -1.46 -2.51 1.26"]}], "lowest_neutral_shapes_of_the_search": [{"method": "r²SCAN+rVV10, roughly, in the small cell", "above_the_lowest_eV": 0.0, "net_spin_μB": 1, "structure": "One Si lies 1.26 Å outwards from a site of Si, with 3 N at 1.85 Å and 1 Te at 2.59 Å. One Te lies 0.41 Å outwards from a site of N, with 3 Mo at 2.47 Å and 1 Si at 2.59 Å. From it, that site's other neighbours are 1 N at 2.94 Å. Those two sites are 1.74 Å apart, one above the other."}, {"method": "r²SCAN+rVV10, roughly, in the small cell", "above_the_lowest_eV": 0.2, "net_spin_μB": 1, "structure": "One Si lies 1.68 Å outwards from a site of Si, with 3 N at 2.00 Å and 1 Te at 2.93 Å. One Te lies 0.49 Å outwards from a site of N, with 3 Mo at 2.50 Å and 1 Si at 2.93 Å. From it, that site's other neighbours are 1 N at 2.99 Å. Those two sites are 1.74 Å apart, one above the other."}], "run_times": ["r²SCAN+rVV10 single point in our DFT code (112 atoms): 21 s on 4 vCPUs (AMD EPYC).", "r²SCAN+rVV10 rough relaxations of the search, up to eight in turn, in our DFT code, 16 runs (112 atoms): 146 to 8,064 s each on 4 vCPUs (AMD EPYC 9755).", "relaxations with a learned potential, and not DFT (112 atoms): 8 s on one shared H100.", "r²SCAN+rVV10 single point in our DFT code, 5 runs (252 atoms): 46 to 277 s each on 16 vCPUs (AMD EPYC, AMD EPYC 9755, Intel Xeon 6975P-C).", "r²SCAN+rVV10 relaxation in our DFT code, 7 runs (252 atoms): 148 to 677 s each on 16 vCPUs (AMD EPYC 9755, Intel Xeon 6975P-C).", "HSE06 single point in our DFT code (252 atoms): 15 s on one H200.", "HSE06 relaxation in our DFT code, 9 runs (252 atoms): 15 to 36 s each on one H100.", "HSE06 search for a lower electronic state in our DFT code, 3 runs (252 atoms): 47 to 94 s each on one H100.", "r²SCAN+rVV10 search for a lower electronic state in our DFT code, 3 runs (252 atoms): 479 to 1,241 s each on 16 vCPUs (AMD EPYC 9755).", "screened hybrid single point in our DFT code (252 atoms): 31 s on one H200.", "screened hybrid single point with a search for a lower electronic state in our DFT code, 3 runs (252 atoms): 51 to 116 s each on one H100.", "rev-vdW-DF2 single point in our DFT code (252 atoms): 52 s on 16 vCPUs (AMD EPYC).", "rev-vdW-DF2 relaxation with a search for a lower electronic state in our DFT code, 3 runs (252 atoms): 189 to 528 s each on 16 vCPUs (AMD EPYC 9755).", "r²SCAN+rVV10 spin–orbit single point in our DFT code (252 atoms): 25 s on one H200.", "r²SCAN+rVV10 spin–orbit single point with a search for a lower electronic state in our DFT code, 3 runs (252 atoms): 37 to 42 s each on one H100."]}